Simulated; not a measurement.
{"property": "capture of carriers at a defect's level", "host": "α-Al₂O₃", "formula": "Al2O3", "space_group": "R-3c", "defect": "F on a site of O next to Ge on a site of Al", "symbol": "F_O–Ge_Al", "level": "(+2/+1)", "method": "Every value is calculated by DFT, and not measured, in our plane-wave PAW DFT code. Each is under its method's name: the screened hybrid HSE06; DD-r²SCAN, which is r²SCAN with a share of 1/ε∞ = 0.322 of unscreened exact exchange; the middle-range hybrid HISS; or plain r²SCAN, whose gap is too narrow. The cell has 190 sites, on r²SCAN's lattice, with one mean-value k-point and smooth cutoffs centred on 510 eV (HSE06 and HISS) and 570 eV (DD-r²SCAN and r²SCAN). Each charge's start came from a search of many sites, shapes and spins in r²SCAN and HSE06, on an earlier build. HSE06 relaxed those starts. To find two states that a downhill path joins, one charge's structure is then given the other charge and relaxed. Each method relaxed both states at those spins, and followed each along the line through the minima, with closed shells kept unpolarised. Lower electronic states were searched for at both minima's structures, and not at the other points. The points take a looser SCF tolerance than the default, which moved a test's energy by under 0.2 meV. Where the carrier leaves its orbital on the defect, the difference of the two curves is extended as a straight line. Levels have Kumagai and Oba's correction (Phys. Rev. B 89, 195205), and count from that method's own band edges. The ions beyond the cell are added, as a second vibration that a point charge displaces, to the relaxation energies, Huang–Rhys factors, light, barriers and cross-sections. Cross-sections follow Alkauskas, Yan and Van de Walle (Phys. Rev. B 90, 075202), on each method's anharmonic curves. All take HSE06's electron–phonon coupling with the bands within 26 meV of the edge, uncorrected for the cell's charge, and a point charge's Sommerfeld factor at HSE06's harmonic mean mass. That analysis is by our own code. There is no spin–orbit coupling, dispersion term, vibrational entropy or narrowing of the gap by vibrations.", "lab_check": {"result": "This kind missed most of the marks that were set before it was compared with measurements. Only its levels passed. The figures are HSE06's, mostly for Si, Ge and GaN, and no gate oxide or silicon nitride was checked.", "levels": "Passed in HSE06 and DD-r²SCAN, and missed in the other two. 55 of 57 were found, and missed by 0.13 eV on average (10% of the gap), and by up to 0.67. DD-r²SCAN's missed by 0.13, HISS's by 0.18 and r²SCAN's by 0.28. Differences within a host missed by 0.14 eV, which is 90% of their mean size, though those over 0.2 eV had the right sign in 93% of pairs. The only three in oxides (Ga₂O₃ and ZnO) were all about 0.4 eV too shallow (34 to 71% of their depth). HSE06's gaps of GaN and AlN are 8% too narrow, and the other hybrids' 5 to 16% too wide. Oxides' gaps may be further off.", "relaxation_energies": "Missed. 20 were too large by 0.17 eV on average (53% of the measured mean), as an offset and not a factor, and the other hybrids' were larger still. In GaN about 0.07 eV of that comes from how the measured ones are defined. Changes within a host were good to 28%, and those over 0.1 eV had the right sign in 96% of pairs. Ten phonon energies were 37% too low, largely as they leave out the ions beyond the cell.", "light": "Missed. All 16 energies were too low, by 0.45 eV on average (17%; DD-r²SCAN's missed by 12% and HISS's by 11%) and by up to 1.3 in ZnO, though changes over 0.2 eV within a host all had the right sign. Ten widths in GaN were within 11% on average, but their order was unreliable.", "cross_sections": "Missed badly. 30 of 44 got a value. The 16 that release under three times their relaxation energy were off by a median factor of 10, and by up to 10⁵. The other 14 were off by a median factor of about 6,000, and by up to 10¹⁰ or more, nearly all too low, as were all 7 at attractive centres.", "barriers": "Missed. The cross-sections' own had a value for only 11, which missed by 0.02 eV on average, or as much as their size. Of the 16 classical barriers on the curves, 8 were under 0.1 eV, and the rest were 0.12 to 2.3 eV. So a high barrier or a small cross-section here doesn't show that the real capture is slow."}, "known_error": "A random sample, of 69 levels of 25 defects, was repeated in HSE06 in a cell about twice as large, at one k-point. In gaps over 2 eV the levels moved by 0.3% of the gap on average, the relaxation energies by 1.5% of their mean and the barriers by 5% of theirs. In narrower gaps those were 1.3%, 7% and 27%, the last mostly in a few cases. Cross-sections typically moved under twofold, but at worst by over 10⁵ (in Ge). By the later, fuller set of those repeats, about one in nine distances between the minima, and one in seven Huang–Rhys factors, moved by 10% or more. Searching 26 crossings in all coordinates changed their barriers by about 20% of their mean, and lowered 5 by over 0.1 eV. In a small cell, VASP's HSE06 repeated 172 sums of the two relaxation energies to 0.3% of their mean in the wider gaps, and to 0.5% in the narrower. In one more it ended in another electronic state, and was 55% higher. A barrier that rests on an extended curve is rough. Searching 61 defects again, with three times the random moves, found a lower state at 7 of their 183 stable charges (4%).", "definitions": "Q is the mass-weighted distance along the straight line from the higher charge's minimum (x = 0) to the lower's (x = 1). A charge's relaxation energy is its energy at the other's structure above its own minimum. Its phonon energy is from the cell's curvature along Q about that minimum, and its Huang–Rhys factor counts the phonons in its relaxation. A barrier on the curves is the least classical energy at which the two states meet, with the carrier at its band's edge. Tunnelling or a crossing off the line can make a real activation energy far lower, and a repulsive centre's field adds to it. Marcus's is (released − λ)²/4λ, for the mean relaxation energy λ, where the two are within twofold. A capture is inverted if it releases more than the final charge's relaxation energy. Light's energies are vertical ones, between the level and that band's edge. They're given where they lie in the gap and both charges keep the carrier on the defect, and don't show that it glows. A width is at half height, for a Gaussian. It takes one vibration along the line for all those in the cell, and so is narrower than they would give wherever soft and stiff ones both take part. A cross-section is for direct capture by many phonons alone, into one final structure, and is the coefficient over √(3kT/m), with the density-of-states mass. It leaves out capture through excited or hydrogen-like states, other vibrations, Auger capture and light, so a real one can be far larger. The carrier is taken to be in its band, though many oxides trap holes by themselves. A host's atom between the sites, with an empty site beside it, has sometimes just swung aside by about 1 Å, with its bonds whole. A small v is a vacancy.", "notes_with_values_in_HSE06_unless_they_name_another_method": ["Some of these results are doubtful; see the notes after them."], "band_gap_eV": {"HSE06": 8.11, "DD-r²SCAN": 10.15, "HISS": 9.45, "r²SCAN": 7.15}, "level_above_valence_band_eV": {"HSE06": 4.97, "DD-r²SCAN": 6.14, "HISS": 5.76, "r²SCAN": 4.09}, "distance_between_the_minima_u½Å": {"HSE06": 1.94, "DD-r²SCAN": 2.16, "HISS": 2.12, "r²SCAN": 1.94}, "longest_move_of_an_atom_Å": {"HSE06": 0.18, "DD-r²SCAN": 0.19, "HISS": 0.18, "r²SCAN": 0.18}, "part_of_each_relaxation_energy_from_ions_beyond_the_cell_eV": 0.39, "states": [{"charge": 2, "net_spin_μB": 0, "structure_in_HSE06": "One F lies on a 4-fold site of O, with 3 Al at 1.94 to 2.21 Å and 1 Ge at 2.25 Å. One Ge lies on a 6-fold site of Al, with 5 O at 1.77 to 1.93 Å and 1 F at 2.25 Å. Those two atoms are 2.25 Å apart.", "relaxation_energy_eV": {"HSE06": 2.01, "DD-r²SCAN": 2.23, "HISS": 2.22, "r²SCAN": 1.95}, "phonon_energy_meV": {"HSE06": 65, "DD-r²SCAN": 63, "HISS": 64, "r²SCAN": 64}, "Huang_Rhys_factor": {"HSE06": 29.0, "DD-r²SCAN": 33.0, "HISS": 32.0, "r²SCAN": 28.0}}, {"charge": 1, "net_spin_μB": 1, "structure_in_HSE06": "One F lies 0.30 Å from a 4-fold site of O, with 3 Al at 1.87 to 2.19 Å and 1 Ge at 2.42 Å. One Ge lies on a 6-fold site of Al, with 5 O at 1.82 to 2.15 Å. Those two atoms are 2.42 Å apart.", "relaxation_energy_eV": {"HSE06": 2.07, "DD-r²SCAN": 2.33, "HISS": 2.33, "r²SCAN": 2.02}, "phonon_energy_meV": {"HSE06": 61, "DD-r²SCAN": 58, "HISS": 59, "r²SCAN": 60}, "Huang_Rhys_factor": {"HSE06": 31.0, "DD-r²SCAN": 37.0, "HISS": 37.0, "r²SCAN": 31.0}}], "electron_capture": {"reaction": "F_O–Ge_Al(+2) + e⁻ → F_O–Ge_Al(+1)", "centre": "attractive", "energy_released_eV": {"HSE06": 3.14, "DD-r²SCAN": 4.01, "HISS": 3.69, "r²SCAN": 3.06}, "barrier_rests_on_an_extended_curve_in": "HSE06, DD-r²SCAN, HISS and r²SCAN", "Marcus's_barrier_eV": {"HSE06": 0.15, "DD-r²SCAN": 0.33, "HISS": 0.22, "r²SCAN": 0.14}, "emitted_light_eV": {"HSE06": 1.07, "DD-r²SCAN": 1.68, "HISS": 1.36, "r²SCAN": 1.04}, "its_width_at_0_K_eV": {"HSE06": 0.85, "DD-r²SCAN": 0.9, "HISS": 0.91, "r²SCAN": 0.82}, "absorbed_light_that_frees_the_carrier_eV": {"HSE06": 5.16, "DD-r²SCAN": 6.24, "HISS": 5.91, "r²SCAN": 5.01}, "direct_multiphonon_cross_section_at_300_K_cm²": {"HSE06": 9e-14, "DD-r²SCAN": 3e-15, "HISS": 3e-14, "r²SCAN": 9.7e-14}, "its_range_among_the_hybrids_in_decades": 1.5, "in_HSE06": {"coupling_eV_per_u½Å": 0.19, "coupling_taken_at": "F_O–Ge_Al(+1)", "Sommerfeld_factor_at_300_K": 20.0, "coefficient_at_300_K_cm³_per_s": 1.7e-06, "cross_section_cm²": {"150 K": 1.4e-13, "450 K": 9e-14}, "its_activation_energy_near_300_K_eV": -0.01}}, "hole_capture": {"reaction": "F_O–Ge_Al(+1) + h⁺ → F_O–Ge_Al(+2)", "centre": "repulsive", "energy_released_eV": {"HSE06": 4.97, "DD-r²SCAN": 6.14, "HISS": 5.76, "r²SCAN": 4.09}, "barrier_on_the_curves_eV": {"DD-r²SCAN": "over 2.5"}, "Marcus's_barrier_eV": {"HSE06": 1.05, "DD-r²SCAN": 1.63, "HISS": 1.33, "r²SCAN": 0.56}, "emitted_light_eV": {"HSE06": 2.96, "DD-r²SCAN": 3.9, "HISS": 3.53, "r²SCAN": 2.14}, "its_width_at_0_K_eV": {"HSE06": 0.84, "DD-r²SCAN": 0.86, "HISS": 0.86, "r²SCAN": 0.81}, "absorbed_light_that_frees_the_carrier_eV": {"HSE06": 7.04, "DD-r²SCAN": 8.47, "HISS": 8.09, "r²SCAN": 6.11}, "direct_multiphonon_cross_section_at_300_K_cm²": {"HSE06": "under 1e-24", "DD-r²SCAN": "under 1e-24", "HISS": "under 1e-24", "r²SCAN": "under 1e-24"}, "in_HSE06": {"coupling_eV_per_u½Å": 0.0009, "coupling_taken_at": "F_O–Ge_Al(+2)", "Sommerfeld_factor_at_300_K": 0.0013}}, "agreement_between_methods": {"the_level_lies": {"in the gap's upper half": "HSE06, DD-r²SCAN, HISS and r²SCAN"}, "the_lower_barrier_on_the_curves_is": {"the electron's": "HSE06, DD-r²SCAN, HISS and r²SCAN"}, "the_electron's_capture_is": {"inverted": "HSE06, DD-r²SCAN, HISS and r²SCAN"}, "the_hole's_capture_is": {"inverted": "HSE06, DD-r²SCAN, HISS and r²SCAN"}, "range_of_λ_among_the_hybrids_as_percent_of_its_mean": 11}, "atoms_in_HSE06": {"orbital_that_takes_the_carrier": "By Löwdin's projections at x = 0.5 and one k-point, which can make like atoms differ, it has 46% on Ge1 (mostly s), 10% on O3 (mostly p), 9% on O2 (mostly p), 8% on O4 (mostly p) and 7% on O5 (mostly p), and 1% on the half of the atoms that is furthest from the defect.", "bonds_and_near_distances_that_change_most_Å_from_+2_to_+1": ["O4–Ge1 1.923 → 2.142", "O5–Ge1 1.935 → 2.150", "O2–Al4 2.097 → 1.930", "O3–Al5 2.086 → 1.940", "O3–Ge1 1.825 → 1.937", "O2–Ge1 1.817 → 1.917"], "columns": "atom | place at x = 0, in Å from the defect's middle | move to x = 1, in Å | moments at x = 0 and 1, in μB | Bader charges likewise", "nearest_atoms": ["F1 | -0.86 0.00 -0.72 | -0.10 -0.04 -0.12 | 0.00 0.05 | -0.92 -0.94", "Ge1 | 0.86 0.00 0.72 | -0.06 0.00 0.09 | 0.00 0.38 | 2.58 1.96", "O2 | 0.00 1.44 1.42 | -0.01 0.15 0.10 | 0.00 0.11 | -1.54 -1.58", "O3 | -0.15 -1.34 1.42 | -0.08 -0.13 0.10 | 0.00 0.12 | -1.54 -1.59", "O4 | 1.44 -1.20 -0.67 | 0.08 -0.07 -0.10 | 0.00 0.09 | -1.59 -1.64", "O5 | 1.41 1.23 -0.68 | 0.06 0.08 -0.09 | 0.00 0.08 | -1.59 -1.64", "Al1 | -1.74 -1.46 0.22 | 0.01 0.00 0.00 | 0.00 0.01 | 2.59 2.60", "Al2 | -1.72 1.48 -1.62 | 0.01 -0.01 -0.01 | 0.00 0.00 | 2.59 2.59", "Al3 | 0.82 0.02 -2.14 | 0.02 0.00 0.07 | 0.00 0.01 | 2.59 2.59", "Al4 | 0.77 2.79 2.83 | -0.02 0.00 -0.01 | 0.00 0.01 | 2.59 2.59", "Al5 | -1.66 -1.36 2.86 | 0.02 -0.02 0.00 | 0.00 0.01 | 2.59 2.59"]}, "curves_in_HSE06": {"columns": "x | Q in u½Å | the cell's energy in eV above its own minimum, of F_O–Ge_Al(+2) | of F_O–Ge_Al(+1). Brackets mark a point that the curve leaves out, as one charge's electrons are changing their state there or before it, and a dash one that wasn't obtained.", "points": ["-1.06 | -2.06 | 2.626 | –", "-0.80 | -1.56 | 1.421 | –", "-0.54 | -1.06 | 0.619 | (3.357)", "-0.28 | -0.55 | 0.157 | (2.584)", "0.00 | 0.00 | 0.000 | 1.676", "0.25 | 0.48 | 0.113 | 0.953", "0.50 | 0.97 | 0.436 | 0.422", "0.75 | 1.45 | 0.944 | 0.104", "1.00 | 1.94 | 1.620 | 0.000", "1.29 | 2.50 | 2.587 | 0.136", "1.61 | 3.12 | 3.871 | 0.594", "1.94 | 3.76 | 5.404 | 1.395", "2.29 | 4.44 | 7.229 | 2.596"]}, "host_crystal": {"primitive_cell_Å": ["-4.7596 0.0000 0.0000", "2.3798 -4.1219 0.0000", "-2.3798 1.3740 4.3321"], "supercell_matrix": [[-2, -3, -1], [0, 2, -1], [3, 0, -1]], "nearest_image_Å": 12.7, "means_over_directions_in_r²SCAN": {"optical_permittivity": 3.1, "static_permittivity": 10.1, "mean_longitudinal_optical_phonon_meV": 108}, "masses_of_one_band_and_valley_in_HSE06": {"electron": {"density_of_states": 0.38, "harmonic_mean": 0.38}, "hole": {"density_of_states": 2.1, "harmonic_mean": 0.9}}}, "notes_on_the_results": {"notes_with_values_in_HSE06_unless_they_name_another_method": ["This F_O–Ge_Al(+1) lies 0.09 eV above the lowest that was found at that charge, and so is metastable. The level between the two charges' lowest states is at 4.89 eV from the valence band's edge.", "F_O–Ge_Al(+1) is never the lowest charge (a negative U), by at least 0.27 eV: +2 and 0 are equal at 4.62 eV from the valence band's edge.", "In the search for starts this pair at +2 lay above its separated parts at every Fermi level, so there it isn't bound, and would last only while they can't move."]}, "run_times": ["HSE06 relaxation and search for lower electronic states in our DFT code, 4 runs (190 atoms): 17 to 30 s each on one H100.", "HSE06 in our DFT code: both charges' relaxations, the points of both curves, and the searches for lower electronic states (190 atoms): 179 s on one H100.", "HSE06 relaxation of the perfect supercell, and band edges in the primitive cell, in our DFT code (190 atoms): 22 s on one H200.", "HSE06 electron–phonon couplings with the band edges in our DFT code (190 atoms): 108 s on one H100.", "DD-r²SCAN in our DFT code: both charges' relaxations, the points of both curves, and the searches for lower electronic states (190 atoms): 184 s on one H100.", "DD-r²SCAN relaxation of the perfect supercell, and band edges in the primitive cell, in our DFT code (190 atoms): 15 s on one H100.", "HISS in our DFT code: both charges' relaxations, the points of both curves, and the searches for lower electronic states (190 atoms): 203 s on one H100.", "HISS relaxation of the perfect supercell, and band edges in the primitive cell, in our DFT code (190 atoms): 28 s on one H200.", "r²SCAN in our DFT code: both charges' relaxations, the points of both curves, and the searches for lower electronic states (190 atoms): 550 s on 32 vCPUs (Intel Xeon 6975P-C).", "r²SCAN relaxation of the perfect supercell, and band edges in the primitive cell, in our DFT code (190 atoms): 20 s on 32 vCPUs (Intel Xeon)."]}